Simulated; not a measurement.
{"formula": "Fe2Sb3Te", "space_group": "Pm", "property": "plasma frequency and Fermi velocity", "method": {"name": "r²SCAN", "program": "Our DFT code and BoltzTraP2 26.3.1", "known_error": "In our tests on 28 metals, its plasma frequencies missed the measured ones by 13% in the median and were mostly too high, most of all in the magnets Fe and FeSn, at 1.7 and 2.6 times the measured."}, "notes": ["BoltzTraP2 interpolated the bands from 1160 irreducible k-points. The sums over the Fermi surface are at 300 K, without spin–orbit coupling. The plasma frequency is Drude's, unscreened. All electrons are taken to have one mean free path λ, which isn't calculated. Correlations that make electrons heavier are left out.", "These are the figures of the magnetic order that is given, and can change much with that order.", "The remaining notes are on the crystal's structure and ground state.", "r²SCAN can give a metal moments that are too large, or that the real one lacks, and can choose the wrong order.", "r²SCAN puts the magnetic metals Cr, Fe and Co too low in energy beside many of their compounds, so this crystal's energy above the hull may be too high."], "structure": {"cell": {"a": 5.578, "b": 3.491, "c": 6.497, "beta": 90.58}, "sites": [["Fe", "1a", 0, 0, 0], ["Fe", "1b", 0.4942, 0.5, 0.496], ["Sb", "1a", 0.1937, 0, 0.6414], ["Sb", "1a", 0.7994, 0, 0.3553], ["Sb", "1b", 0.704, 0.5, 0.8483], ["Te", "1b", 0.3011, 0.5, 0.1377]], "relaxed_in": "r²SCAN", "starting_structure": "a calculated one from the Open Quantum Materials Database"}, "values": {"plasma_frequency_eV": 2.62, "rms_fermi_velocity_1e5_m_per_s": 4.46, "resistivity_times_mean_free_path_1e-16_ohm_m2": 34.1, "lowest_plasma_frequency_eV": 1.48, "highest_plasma_frequency_eV": 3.99, "resistivity_times_mean_free_path_along_best_axis_1e-16_ohm_m2": 15.4, "resistivity_times_mean_free_path_along_worst_axis_1e-16_ohm_m2": 89.7, "spin_polarisation_of_current_percent": -8}, "ground_state": {"method": "r²SCAN", "program": "our DFT code", "energy_above_hull_meV_per_atom": 76, "magnetic_order": "ferrimagnetic"}, "repeats": [{"of": "a sum over the Fermi surface", "report": ["Fermi surface at 300 K, on the structure that our DFT code relaxed, by BoltzTraP2 on VASP's bands in r²SCAN without spin–orbit coupling.", "The plasma frequency is 4.01 eV along b, 1.60 at 6° from c and 1.48 at 6° from the normal to the bc plane, with a root mean square of 2.63. The root-mean-square velocity is 4.49 × 10⁵ m/s.", "With one mean free path for all electrons, the resistivity times that path is 15.3 × 10⁻¹⁶ Ω m² along b, 83.2 along c and 90.8 along a, with a harmonic mean of 34.0.", "The mean plasma frequency is 1.80 eV for the majority spin and 1.93 eV for the minority spin, which add in squares. In this sum the two have 0.11 and 0.17 states per eV and atom, with root-mean-square velocities of 4.95 and 4.17 × 10⁵ m/s. With one relaxation time, the current's spin polarisation is 7%, in favour of the minority spin.", "Each run chooses its own uniform k-mesh, which here has 4,320 points, so part of any difference from another run may be the mesh's."], "run_times": {"this_calculation": ["BoltzTraP2, band interpolation and Boltzmann transport, 3 runs (6 atoms, 11 bands): from 6 s (155 irreducible k-points) to 10 s (1,160 irreducible k-points) on 4 vCPUs (AMD EPYC), summing to 23 s."]}}], "notes_on_the_results": {"notes": ["The plasma frequency is 3.99 eV along b, 1.60 at 8° from c and 1.48 at 8° from the normal to the bc plane, with a root mean square of 2.62.", "The resistivity times λ is 15.4 × 10⁻¹⁶ Ω m² along b, 83.0 at 5° from c and 89.7 at 5° from the normal to the bc plane, with a harmonic mean of 34.1.", "The mean plasma frequency is 1.78 eV for the majority spin and 1.92 eV for the minority spin, which add in squares. In these sums the two spins have 0.11 and 0.17 states per eV and atom, with root-mean-square velocities of 4.89 and 4.17 × 10⁵ m/s. With one relaxation time, the current's spin polarisation is 8%, in favour of the minority spin."]}, "run_times": {"this_property": ["Our DFT code, r²SCAN single point with band energies, 6 runs (6 atoms, 672 k-points, spin-polarised): from 34 s (bands at 155 k-points) to 47 s (bands at 320 k-points) on 16 vCPUs (AMD EPYC), summing to 4.1 min.", "BoltzTraP2, band interpolation and Boltzmann transport, 3 runs (6 atoms, 11 bands): from 6 s (434 irreducible k-points) to 12 s (1,160 irreducible k-points) on 4 vCPUs (AMD EPYC), summing to 25 s.", "Together these used 67 vCPU-minutes."]}}